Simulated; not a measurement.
{"formula": "Al2PuCl8", "space_group": "C2/c", "property": "band gap", "method": {"name": "HSE06, without phonons or spin–orbit coupling", "program": "dft", "known_error": "We have no test on such magnets, and in our tests on four magnetic dioxides of actinides HSE06 missed the measured gap by 0.3 eV on average."}, "notes": ["The least direct gap is taken within one spin.", "Spin–orbit coupling, which is left out, splits the 5f bands of plutonium, and may change this gap markedly.", "HSE06 with spin–orbit coupling isn't set up here for magnets.", "Coordinates of k are in the reciprocal axes of the conventional cell.", "The remaining notes are on the crystal's structure and ground state.", "A partly filled 5f shell has several states in r²SCAN, and a calculation can end in one that is up to 0.1 eV per atom above the lowest, with another gap and another ranking of the magnetic orders.", "r²SCAN puts the filled 5f levels of plutonium too high and the empty ones too low, so the real gap may be much wider than r²SCAN's, as it was by 1.5 to 2 eV in our tests of three dioxides.", "The ground state's two gaps alone don't show whether spin–orbit coupling has inverted the bands.", "r²SCAN+rVV10 can choose the wrong magnetic order, or give one to a crystal that really has none."], "caution": "The crystal's structure or ground state is in some doubt; see the notes after the results.", "values": {"band_gap_eV": 2.4, "gap_type": "indirect, but nearly direct", "valence_top_at": "zone-boundary point k = (1, 0, 0)", "conduction_bottom_at": "Γ", "least_direct_gap_eV": 2.42, "least_direct_gap_at": "Γ", "band_gap_with_spin_orbit_eV": null}, "structure": {"cell": {"a": 16.096, "b": 9.225, "c": 10.463, "beta": 129.39}, "sites": [["Al", "8f", 0.0965, 0.2667, 0.055], ["Pu", "4e", 0, 0.0364, 0.25], ["Cl", "8f", 0.0649, 0.1705, 0.6005], ["Cl", "8f", 0.1074, 0.4747, -0.012], ["Cl", "8f", 0.1467, 0.2535, 0.3011], ["Cl", "8f", 0.1882, 0.1095, 1.0363]], "relaxed_in": "r²SCAN+rVV10", "starting_structure": "a calculated one from the Alexandria database"}, "ground_state": {"method": "r²SCAN+rVV10", "program": "dft", "energy_above_hull_meV_per_atom": 82, "band_gap_eV": 0.72, "band_gap_with_spin_orbit_eV": 0.48, "magnetic_order": "ferromagnetic", "kind_of_order_is_decided_in_this_method": false}, "notes_on_the_results": {"notes": ["Both edges belong to the majority spin.", "The remaining notes are on the crystal's structure and ground state.", "The ground state's moments on plutonium are the spins alone, without the orbital moments that spin–orbit coupling brings. The real moments on plutonium, and their order, may be quite different, or they may vanish.", "The magnetic order is undecided, since the lowest states are too close to rank with confidence."]}, "run_times": {"this_property": ["HSE06 single point with band energies, 2 runs (22 atoms, 16 k-points, bands at 3 k-points, spin-polarised): 15 to 20 min each on 32 vCPUs (AMD EPYC).", "PBEsol+U single point, 2 runs (22 atoms, 9 k-points, spin-polarised): 11 s to 1.8 min each on 4 vCPUs (AMD EPYC).", "PBEsol+U search for the lowest filling of the orbitals (22 atoms, 9 k-points, spin-polarised, light settings): 1.8 min on 4 vCPUs (AMD EPYC).", "Together these used 19 vCPU-hours."]}}